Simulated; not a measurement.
{"formula": "InN", "space_group": "Fm-3m", "property": "Bader charges", "method": {"name": "r²SCAN, with Bader's analysis of the density", "program": "our DFT code", "known_error": "In our tests on over 100 crystals, our DFT code's and VASP's mean charges of an element differed by 0.01 e in the median, and by about 0.3 e at most, in perchlorates, where our DFT code's match a calculation with all the electrons."}, "notes": ["A Bader charge is not an oxidation state: in a salt it's usually smaller, and in an alloy it also counts how the atoms share the space.", "Our own script averages the atoms' charges, and gives any maximum of the density on a bond between two like atoms of a non-metal or metalloid to those atoms.", "The remaining notes are on the crystal's structure and ground state.", "A real form can lie above another if it is made at high pressure or temperature. DFT can also misrank two forms, as r²SCAN puts rutile above anatase, and hcp Co above bcc."], "caution": "The crystal's structure or ground state is in some doubt; see the notes after the results.", "values": {"mean_charges_e": {"In": 1.66, "N": -1.66}, "mean_basin_volumes_Å3": {"In": 12.2, "N": 13.0}}, "structure": {"cell": {"a": 4.655}, "sites": [["In", "4a", 0, 0, 0], ["N", "4b", 0.5, 0.5, 0.5]], "relaxed_in": "r²SCAN", "starting_structure": "a calculated one from the Materials Project"}, "ground_state": {"method": "r²SCAN", "program": "our DFT code", "energy_above_hull_meV_per_atom": 169, "magnetic_order": "none"}, "notes_on_the_results": {"notes": ["The remaining notes are on the crystal's structure and ground state.", "The crystal lies 169 meV per atom above another structure of this formula, a measured one (COD 1010169) in space group P6_3mc.", "In r²SCAN, a gap as narrow as this crystal's is often half the real one, or less."]}, "run_times": {"this_property": ["Our DFT code, r²SCAN single point with Bader charges (2 atoms, 11×11×11 k-mesh): 2 s on 4 vCPUs (AMD EPYC)."]}}